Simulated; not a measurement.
{"formula": "FePt12Al3", "space_group": "P4/mmm", "property": "orbital make-up of the electronic states", "method": {"name": "r²SCAN, with Löwdin's projections of the states", "program": "our DFT code", "known_error": "In our tests on 61 crystals, our DFT code and VASP agreed within 0.05 eV on a centre and 1 point on a share nine times in ten, but another choice of orbitals often changes a share by 10 to 60% of itself, and typically moves a centre by 0.1 eV, or by 0.3 for an early metal's d and 0.7 for a metal's p."}, "notes": ["Our DFT code projects the states on free atoms' orbitals, made orthogonal by Löwdin's method, and our own script averages over energy, so counts and shares are approximate.", "A shell's centre is the mean energy of the middle 80% of its filled states, over all its element's atoms, and its marks are the means around their 10% and 90% points. Its count includes its share of the bonds, so a formally empty shell has one too.", "Energies are from the Fermi level, and states are counted down to −12 eV, or −17 for Al 3p. A shell may have gaps between its marks, so its centre is a mean and needn't be a level. Weight in a distant band can pull a mark far out, and the centre too.", "Densities of states are of both spins, and are converged to about 5%, except beside narrow peaks and in dips. Those at the Fermi level are averaged over about 0.1 eV, so beside a steep edge they take in its tail.", "The rest of the states lies in shells that aren't named, such as most elements' outer s, or in no orbital, as between the atoms. Most metals' empty p shells aren't projected on, so their neighbours' counts and shares take in part of that weight.", "These states are calculated without spin–orbit coupling, which would split Pt 5d.", "The remaining notes are on the crystal's structure and ground state.", "r²SCAN puts the magnetic metals Cr, Fe and Co too low in energy beside many of their compounds, so one that has been made can seem unstable, most of all where that element is among its competing phases.", "r²SCAN can give a metal moments that are too large, or that the real one lacks, and can choose the wrong order."], "values": {"filled_shells": {"Fe 3d": {"electrons_per_atom": 6.4, "centre_eV": -4.13, "lower_mark_eV": -6.1, "upper_mark_eV": -1.3}, "Pt 5d": {"electrons_per_atom": 8.9, "centre_eV": -3.64, "lower_mark_eV": -6.3, "upper_mark_eV": -1.2}, "Al 3p": {"electrons_per_atom": 2.1, "centre_eV": -5.07, "lower_mark_eV": -8.1, "upper_mark_eV": -1.6}}, "states_at_the_fermi_level_per_eV_per_atom": 0.69, "mean_states_per_eV_per_atom_in_ranges_from_the_fermi_level": {"−1.5 to 0 eV": 0.77, "−0.3 to 0 eV": 0.67, "0 to 0.3 eV": 0.54, "0 to 1.5 eV": 0.42}, "shares_at_the_fermi_level_percent": {"Pt 5d": 84, "Fe 3d": 3, "Al 3p": 3, "the rest": 10}, "states_at_the_fermi_level_per_eV_per_atom_of_its_element": {"Fe 3d": 0.35, "Pt 5d": 0.78, "Al 3p": 0.11}}, "structure": {"cell": {"a": 3.888, "c": 15.554}, "sites": [["Fe", "1a", 0, 0, 0], ["Pt", "1c", 0.5, 0.5, 0], ["Pt", "1d", 0.5, 0.5, 0.5], ["Pt", "2h", 0.5, 0.5, 0.25], ["Pt", "4i", 0, 0.5, 0.1249], ["Pt", "4i", 0, 0.5, 0.3749], ["Al", "1b", 0, 0, 0.5], ["Al", "2g", 0, 0, 0.2506]], "relaxed_in": "r²SCAN", "starting_structure": "a calculated one from the Alexandria database"}, "ground_state": {"method": "r²SCAN", "program": "our DFT code", "energy_above_hull_meV_per_atom": 12, "magnetic_order": "antiferromagnetic"}, "notes_on_the_results": {"notes": ["Within 1.5 eV of the Fermi level the density of states, per eV and atom and averaged over about 0.1 eV, is highest (1.13) at the lower end of that range. Within 1.5 eV of the Fermi level it is lowest (0.20) at +1.35 eV."]}, "run_times": {"this_property": ["Our DFT code, r²SCAN single point with density of states (32 atoms, 135 k-points, 765-point k-mesh for the density of states, spin-polarised): 6.1 min on 16 vCPUs (AMD EPYC)."]}}